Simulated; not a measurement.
{"fragment": "SiH", "formula": "SiH", "face": "NiSi(010)", "about": "Part of a network of reactions for the thermal atomic layer deposition of NiSi on itself. The slab was cut from the crystal at rev-vdW-DF2's lattice (a = 5.156, b = 3.364, c = 5.600 Å), and is 6.7 Å thick, with its lowest 40% of atoms held and Ni and Si outermost. In rev-vdW-DF2 its surface energy is 16% above that of the lowest face that was tried, (111), at chemical potentials midway between those of the film's equilibria with its two neighbouring solids. In rev-vdW-DF2's tests of this slab with Cl, CO and an adatom, a finer k-mesh than the energies' moved an energy of adsorption by up to 0.01 eV (0.9%), a wider cell (where the site was the same) by 0.05 eV (3.9%), and more held layers by 0.03 eV (2.3%), where the percentages are of those energies' mean size. Large adsorbates in the wide cell also shift the top atoms sideways, by up to 0.5 Å, which those tests don't cover. ", "method": "Plane-wave PAW DFT. rev-vdW-DF2 made the structures and vibrations, from starts that learned potentials proposed, and r²SCAN+rVV10, optB88-vdW and RPBE are single points on those structures. optB88-vdW is close kin to rev-vdW-DF2, so their agreement shows little, and RPBE has no dispersion, so it binds large fragments too weakly. A star marks what is adsorbed. Each fragment is alone in its cell on a clean face, where a film that grows is crowded and rough. Energies are electronic, with no zero-point energy unless they say so. The slab is Ni40Si40, with its lowest 32 atoms held, in a cell of 1.16 nm² by 22.5 Å, with a dipole correction. Its k-mesh is 2×2 shifted for structures and 3×3 shifted for energies, which are extrapolated from a Gaussian smearing of 0.2 eV. Each energy had a search for lower electronic states. rev-vdW-DF2's also tested for a magnet, and the other methods have spin only where it found one. Free molecules and solids were relaxed in rev-vdW-DF2 too, in cells and meshes of their own, and each method has one cutoff for them and the slab. Atoms count as bonded within 1.22 times the sum of their covalent radii plus 0.1 Å, and hollows of different stacking aren't told apart. Wavenumbers are with the slab held still, so by the reduced mass the stretch of a bond to one of its atoms is too low, by up to about half where that atom is much the lighter.", "search": "The learned potential PET-MAD relaxed 32 starts, which were made by docking it at random sites. It then tried 16 changes to the lowest. Another learned potential relaxed 48 more starts. DFT relaxed 3 of the proposed structures.", "known_errors": ["Against 9 binding energies of H, O and small molecules on Ru, Rh and Ir, derived from measurements, the mean absolute error was 0.33 eV (29% of the mean size) in rev-vdW-DF2, 0.49 (43%) in r²SCAN+rVV10, 0.33 (29%) in optB88-vdW and 0.29 (25%) in RPBE. In rev-vdW-DF2, all of them were too strong. RPBE's error is mostly that of NH₃ and two alkanes, which it binds too weakly or not at all. In rev-vdW-DF2, 7 differences between them of over 0.2 eV (0.61 on average) were 25% off, and 100% had the right sign. So rev-vdW-DF2 missed our pass mark (0.2 eV and 25%, with differences under 50% off and 85% right in sign). Trends between faces are barely tested. No measured case had a halogen, a precursor or a large ligand, or was on Mo or a compound.", "A random 75 early fragments were searched again, about three times as hard and from another seed. In rev-vdW-DF2 that found a state over 0.1 eV lower (3% of a mean formation energy) in 6 of them, by at most 0.8 eV. The larger ones among them had had about 50 to 65 starts on PET-MAD, where later ones have 112."], "formation_energy_eV": {"reaction": "SiH4(g) → SiH* + 1.5 H2(g)", "rev-vdW-DF2": -0.85, "r²SCAN+rVV10": -0.91, "optB88-vdW": -0.73, "RPBE": -0.57, "range": "0.34 eV, 44% of their mean size (0.18 eV without RPBE)", "signs": "agree"}, "in_rev-vdW-DF2": {"bonded": "Si to 2 Ni and 2 Si", "bonds_to_the_slab_Å": {"Si1–Ni(s)": [2.3, 2.57], "Si1–Si(s)": [2.4, 2.45]}, "own_bonds_Å": {"Si1–H2": 1.5}, "bader_charge_e": 0.19, "bader_charges_e": {"Si1": 0.81, "H2": -0.62}, "work_function_eV": {"clean": 5.01, "with_it": 4.92}, "d_band_centre_of_the_bonded_atoms_when_clean_eV": -1.77, "largest_move_of_a_slab_atom_Å": 0.18, "wavenumbers_cm-1": "185 247 275 496 547 2072", "poses_and_their_eV_above_it_on_the_structures_mesh": [["Si to 2 Ni and 2 Si", 0.0], ["Si to 1 Ni and 2 Si", 0.13], ["Si to 1 Ni and 2 Si; H to 1 Ni", 0.14]], "structure_Å": "Si1 0.00 0.00 1.28; H2 0.06 0.03 2.79; Si(s) -0.20 2.11 0.05; Si(s) -2.04 -0.38 0.07; Ni(s) 1.33 -1.35 -0.02; Ni(s) 1.93 1.12 0.00"}, "run_times": ["a search for a fragment's poses with the learned potential PET-MAD (82 atoms): 136 s on 16 vCPUs (Intel Xeon).", "relaxations with a learned potential, and not DFT (82 atoms): 5 s on one shared H100.", "rev-vdW-DF2 relaxation of a slab, 4 runs (80 to 82 atoms): 40 to 57 s each on 16 vCPUs (AMD EPYC, Intel Xeon).", "rev-vdW-DF2 single point on a slab, with a search for lower electronic states, 3 runs (80 to 82 atoms): 25 to 288 s each on 16 vCPUs (AMD EPYC, Intel Xeon).", "r²SCAN+rVV10 single point on a slab, with a search for lower electronic states, 2 runs (80 to 82 atoms): 243 s each on 16 vCPUs (AMD EPYC, Intel Xeon).", "optB88-vdW single point on a slab, with a search for lower electronic states, 2 runs (80 to 82 atoms): 48 to 213 s each on 16 vCPUs (Intel Xeon).", "RPBE single point on a slab, with a search for lower electronic states, 2 runs (80 to 82 atoms): 28 to 109 s each on 16 vCPUs (AMD EPYC, Intel Xeon).", "rev-vdW-DF2 force constants of an adsorbate by finite differences in the DFT code (82 atoms): 271 s on 16 vCPUs (Intel Xeon)."]}